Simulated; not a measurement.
{"formula": "Rb5Pu3O12", "space_group": "P-62m", "property": "plasma frequency and Fermi velocity", "method": {"name": "r²SCAN+U (U = 1 eV on Pu)", "program": "The DFT code and BoltzTraP2 26.3.1", "known_error": "In our tests on 28 metals, its plasma frequencies missed the measured ones by 13% in the median and were mostly too high, most of all in the magnets Fe and FeSn, at 1.7 and 2.6 times the measured."}, "notes": ["BoltzTraP2 interpolated the bands from 168 irreducible k-points. The sums over the Fermi surface are at 300 K, without spin–orbit coupling. The plasma frequency is Drude's, unscreened. All electrons are taken to have one mean free path λ, which isn't calculated. Correlations that make electrons heavier are left out.", "In reality an actinide's 5f bands are much changed by spin–orbit coupling and by correlation, which are left out, so these figures are only a rough guide wherever those bands reach the Fermi level.", "These figures depend on the U, and this method can leave a real Mott insulator metallic.", "These are the figures of the magnetic order that is given, and can change much with that order.", "The remaining notes are on the crystal's structure and ground state.", "r²SCAN+U can choose the wrong magnetic order, or give one to a crystal that really has none."], "caution": "Some of these results are doubtful; see the notes after them.", "structure": {"cell": {"a": 11.193, "c": 3.482}, "sites": [["Rb", "2c", "1/3", "2/3", 0], ["Rb", "3f", 0.2811, 0, 0], ["Pu", "3g", 0.658, 0, 0.5], ["O", "3f", 0.5398, 0, 0], ["O", "3f", 0.7748, 0, 0], ["O", "6k", 0.1909, 0.7575, 0.5]], "relaxed_in": "r²SCAN+U (U = 1 eV on Pu)", "starting_structure": "a calculated one from the Alexandria database"}, "values": {"plasma_frequency_eV": 1.38, "rms_fermi_velocity_1e5_m_per_s": 5.47, "resistivity_times_mean_free_path_1e-16_ohm_m2": 140, "lowest_plasma_frequency_eV": 0.01, "highest_plasma_frequency_eV": 2.4, "resistivity_times_mean_free_path_along_best_axis_1e-16_ohm_m2": 46.7, "resistivity_times_mean_free_path_along_worst_axis_1e-16_ohm_m2": null, "spin_polarisation_of_current_percent": 100}, "ground_state": {"method": "r²SCAN+U", "program": "dft", "energy_above_hull_meV_per_atom": 22, "magnetic_order": "ferromagnetic", "kind_of_order_is_decided_in_this_method": false}, "notes_on_the_results": {"notes": ["The plasma frequency is 0.01 eV in the ab plane and 2.40 along c, with a root mean square of 1.38.", "The resistivity times λ is over 100000 × 10⁻¹⁶ Ω m² in the ab plane and 46.7 along c, with a harmonic mean of 140. A product of over 999 isn't given as a value, since it is only rough, and the k-mesh's noise can make it far too low.", "The mean plasma frequency is 1.38 eV for the majority spin and 0.00 eV for the minority spin, which add in squares. In these sums the two spins have 0.05 and 0.00 states per eV and atom. With one relaxation time, the current's spin polarisation is 100%, in favour of the majority spin.", "A plasma frequency under 0.2 eV may be mostly the k-mesh's noise.", "Its free electrons move almost only along one direction. Such a metal often opens a gap by a Peierls distortion, which needs a larger cell or less symmetry than the relaxation allows.", "The remaining notes are on the crystal's structure and ground state.", "The ground state's moments on plutonium are the spins alone, without the orbital moments that spin–orbit coupling brings. The real moments on plutonium, and their order, may be quite different, or they may vanish.", "The magnetic order is undecided, since the lowest states are too close to rank with confidence.", "The crystal comes out as a metal with its U, which suits insulators: a U favours moments, and an order of charges or orbitals that would open a gap can be missed."]}, "run_times": {"this_property": ["r²SCAN+U single point with band energies, 5 runs (20 atoms, 504 k-points, spin-polarised): from 2.4 min (bands at 35 k-points) to 8.8 min (bands at 320 k-points) on 16 vCPUs (Intel Xeon), summing to 27 min.", "BoltzTraP2, band interpolation and Boltzmann transport, 3 runs (20 atoms, 3 bands): from 3 s (35 irreducible k-points) to 3 s (168 irreducible k-points) on 4 vCPUs (AMD EPYC), summing to 9 s.", "Together these used 7.1 vCPU-hours."]}}